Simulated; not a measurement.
{"formula": "ZrCd3", "space_group": "Pm-3m", "property": "magnetic moments under pressure", "method": {"name": "r²SCAN, from cells of slightly less and more volume with the shape and atoms relaxed, at 0 K", "program": "dft", "known_error": "In our tests of r²SCAN on three strongly magnetic metals, the net moment's fall with pressure was within 12% of the measured one in two of them, but three times too small in YFe₂, and in 29 crystals whose d ln m/d ln V was 1 or more, another meta-GGA found no magnetic order in half, and typically differed by a factor of two in the rest."}, "caution": "The crystal's structure or ground state is in some doubt; see the notes after the results.", "structure": {"cell": {"a": 4.388}, "sites": [["Zr", "1a", 0, 0, 0], ["Cd", "3c", 0, 0.5, 0.5]], "relaxed_in": "r²SCAN", "starting_structure": "a measured one from the Crystallography Open Database"}, "values": {"log_moment_slope_with_log_volume": 2.84, "hydrostatic_bulk_modulus_GPa": 84.8}, "ground_state": {"method": "r²SCAN", "program": "dft", "energy_above_hull_meV_per_atom": 0, "magnetic_order": "antiferromagnetic", "kind_of_order_is_decided_in_this_method": false}, "notes_on_the_results": {"notes": ["With 2% less and more volume (steps of 0.02 in ln V), and the shape and atoms relaxed, in the same magnetic order, the pressure changes by +1.78 and −1.61 GPa, which is a bulk modulus of 84.8 GPa.", "The integral of the spin density's size, which is 0.18 μB per atom, changes by −5.71% when squeezed and by +5.63% when stretched, so d ln m/d ln V is 2.84.", "The remaining notes are on the crystal's structure and ground state.", "The crystal's relaxation began in space group P4/mmm with 4 atoms in the primitive cell, and ended within 0.03 Å of the higher symmetry of space group Pm-3m.", "The magnetic order is undecided, since the lowest states are too close to rank with confidence. Only some starts reach its moments, and DFT often gives such a metal moments that the real one lacks, so this one's may not be real."]}, "run_times": {"this_property": ["r²SCAN relaxation in a fixed cell, 7 runs (8 atoms, 8×8×8 k-mesh, spin-polarised, 1 step): 8 to 14 s each on 16 vCPUs (AMD EPYC), summing to 82 s."]}}